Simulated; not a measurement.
{"formula": "NaU2O2Br6", "space_group": "Immm", "property": "altermagnetism and spin splitting", "method": {"name": "r²SCAN+rVV10", "program": "dft", "known_error": "Its classing of a given order agreed with a second analysis for all 137 antiferromagnets in our tests, so it is as sure as the calculated order and structure."}, "notes": ["These values belong to the calculated collinear order, which may well not be the real one, and another order would have others.", "In the calculated order, spins are opposed in all of the U–U pairs at 4.11 Å and in none at 4.33 Å. The real crystal's pattern can be another.", "The values leave out spin–orbit coupling.", "The remaining notes are on the crystal's structure and ground state.", "A partly filled 5f shell has several states in r²SCAN, and a calculation can end in one that is up to 0.1 eV per atom above the lowest, with another gap and another ranking of the magnetic orders.", "The moments on uranium are the spins alone, without the orbital moment, which opposes the spin and is usually as large or larger. The real moments on uranium, and their order, may be quite different, or they may vanish.", "r²SCAN puts the filled 5f levels of uranium too high and the empty ones too low, so the real gap may be much wider than r²SCAN's, as it was by 1.5 to 2 eV in our tests of three dioxides.", "r²SCAN+rVV10 can choose the wrong magnetic order, or give one to a crystal that really has none."], "values": {"is_altermagnet": false, "largest_spin_moment_within_a_sphere_μB": 1.27}, "structure": {"cell": {"a": 4.107, "b": 11.948, "c": 12.91}, "sites": [["Na", "2a", 0, 0, 0], ["U", "4h", 0, 0.1812, 0.5], ["O", "4g", 0, 0.3218, 0], ["Br", "4i", 0, 0, 0.3546], ["Br", "8l", 0, 0.3485, 0.3546]], "relaxed_in": "r²SCAN+rVV10", "starting_structure": "a calculated one, made by putting other elements into a structure from the Materials Project or the Crystallography Open Database and relaxing it with the learned potential PET-OMat"}, "ground_state": {"method": "r²SCAN+rVV10", "program": "dft", "energy_above_hull_meV_per_atom": 23, "magnetic_order": "antiferromagnetic"}, "notes_on_the_results": {"notes": ["It isn't an altermagnet, since a translation takes one spin's atoms to the other's, which makes the two spins' bands the same at every k-point. None of the orders that were searched is one."]}}